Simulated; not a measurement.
{"formula": "C5H9N3", "space_group": "P2_12_12_1", "property": "electric field gradients and quadrupole couplings", "method": {"name": "r²SCAN+rVV10", "program": "dft", "known_error": "In our tests on 74 crystals, 83 quadrupole couplings of various elements lay typically 10% from the measured ones, and within 25% four times in five, though small ones can be far off."}, "notes": ["The gradients are for atoms at rest. Vzz is the tensor's principal value of largest size. A coupling is the size of eQVzz/h, for the isotope's tabulated quadrupole moment Q (Stone, IAEA, INDC(NDS)-0833, 2021). A site's number counts its element's sites in the structure's order.", "Our tests had no ²H, and no ¹⁴N in a molecule. Where water or a CH₃, NH₃ or NH₄ group turns, a measured coupling is an average, and can be far smaller.", "The remaining notes are on the crystal's structure and ground state.", "In a crystal of molecules, the gap in r²SCAN+rVV10 was typically 35 to 45% narrower than by G₀W₀ in our tests."], "caution": "The crystal's structure or ground state is in some doubt; see the notes after the results.", "values": {"sites": {"C1": {"Vzz_1e21_V_per_m2": -1.67, "asymmetry": 0.66}, "C2": {"Vzz_1e21_V_per_m2": 3.4, "asymmetry": 0.07}, "C3": {"Vzz_1e21_V_per_m2": 0.84, "asymmetry": 0.31}, "C4": {"Vzz_1e21_V_per_m2": 1.39, "asymmetry": 0.75}, "C5": {"Vzz_1e21_V_per_m2": -1.94, "asymmetry": 0.68}, "H1": {"Vzz_1e21_V_per_m2": 2.79, "asymmetry": 0.08, "isotope": "2H", "quadrupole_coupling_size_MHz": 0.193, "highest_NQR_line_MHz": 0.148}, "H2": {"Vzz_1e21_V_per_m2": 2.8, "asymmetry": 0.12, "isotope": "2H", "quadrupole_coupling_size_MHz": 0.194, "highest_NQR_line_MHz": 0.151}, "H3": {"Vzz_1e21_V_per_m2": 3.61, "asymmetry": 0.15, "isotope": "2H", "quadrupole_coupling_size_MHz": 0.25, "highest_NQR_line_MHz": 0.197}, "H4": {"Vzz_1e21_V_per_m2": 2.8, "asymmetry": 0.03, "isotope": "2H", "quadrupole_coupling_size_MHz": 0.194, "highest_NQR_line_MHz": 0.147}, "H5": {"Vzz_1e21_V_per_m2": 2.71, "asymmetry": 0.07, "isotope": "2H", "quadrupole_coupling_size_MHz": 0.187, "highest_NQR_line_MHz": 0.143}, "H6": {"Vzz_1e21_V_per_m2": 2.69, "asymmetry": 0.02, "isotope": "2H", "quadrupole_coupling_size_MHz": 0.186, "highest_NQR_line_MHz": 0.141}, "H7": {"Vzz_1e21_V_per_m2": 2.74, "asymmetry": 0.04, "isotope": "2H", "quadrupole_coupling_size_MHz": 0.19, "highest_NQR_line_MHz": 0.144}, "H8": {"Vzz_1e21_V_per_m2": 2.73, "asymmetry": 0.07, "isotope": "2H", "quadrupole_coupling_size_MHz": 0.189, "highest_NQR_line_MHz": 0.145}, "H9": {"Vzz_1e21_V_per_m2": 2.67, "asymmetry": 0.22, "isotope": "2H", "quadrupole_coupling_size_MHz": 0.184, "highest_NQR_line_MHz": 0.148}, "N1": {"Vzz_1e21_V_per_m2": -6.56, "asymmetry": 0.19, "Vzz_axis": "at 86° to its shortest bond (to C)", "isotope": "14N", "quadrupole_coupling_size_MHz": 3.24, "highest_NQR_line_MHz": 2.58}, "N2": {"Vzz_1e21_V_per_m2": -6.88, "asymmetry": 0.2, "Vzz_axis": "at 51° to its shortest bond (to C)", "isotope": "14N", "quadrupole_coupling_size_MHz": 3.4, "highest_NQR_line_MHz": 2.72}, "N3": {"Vzz_1e21_V_per_m2": -8.72, "asymmetry": 0.41, "Vzz_axis": "at 73° to the line to its nearest atom, an H", "isotope": "14N", "quadrupole_coupling_size_MHz": 4.31, "highest_NQR_line_MHz": 3.67}}}, "structure": {"cell": {"a": 5.705, "b": 8.382, "c": 11.3}, "sites": [["C", "4a", 0.0005, 0.4349, 0.0734], ["C", "4a", 0.1298, 0.9761, 0.6366], ["C", "4a", 0.1787, 0.812, 0.4013], ["C", "4a", 0.1946, 0.4114, 0.5801], ["C", "4a", 0.2188, 0.6006, 0.9666], ["H", "4a", 0.0915, 0.0646, 0.7041], ["H", "4a", 0.0405, 0.3546, 0.6163], ["H", "4a", 0.0656, 0.249, 0.3844], ["H", "4a", 0.1507, 0.7621, 0.3133], ["H", "4a", 0.1014, 0.8573, 0.6737], ["H", "4a", 0.1431, 0.1396, 0.9061], ["H", "4a", 0.1671, 0.7147, 0.4655], ["H", "4a", 0.1869, 0.0127, 0.1102], ["H", "4a", 0.2002, 0.3772, 0.2919], ["N", "4a", 0.0213, 0.505, 0.9643], ["N", "4a", 0.1673, 0.4846, 0.145], ["N", "4a", 0.2147, 0.3115, 0.369]], "relaxed_in": "r²SCAN+rVV10", "starting_structure": "a measured one from the Crystallography Open Database"}, "ground_state": {"method": "r²SCAN+rVV10", "program": "dft", "energy_above_hull_meV_per_atom": 137, "magnetic_order": "none"}, "notes_on_the_results": {"notes": ["By Löwdin's projections, N1's p orbital along the axis of Vzz holds 1.52 electrons, and the two across it 1.19 each on average; N2's p orbital along the axis of Vzz holds 1.55 electrons, and the two across it 1.20 each on average; N3's p orbital along the axis of Vzz holds 1.73 electrons, and the two across it 1.27 each on average. These counts move charge from anions to cations, so they compare only between sites with like neighbours, and to about 0.03 electron. In our tests such counts followed large changes of a gradient, but not always those of about 10%.", "The remaining notes are on the crystal's structure and ground state.", "Its volume ends 6% smaller than in the measured structure from which it began. The calculation leaves out thermal and zero-point expansion.", "Learned potentials relaxed some other structures of this formula and put them higher, and DFT didn't calculate them, so one may still be lower."]}, "run_times": {"this_property": ["r²SCAN+rVV10 single point with electric field gradients (68 atoms, 80 k-points): 27 s on 16 vCPUs (Intel Xeon).", "r²SCAN+rVV10 single point (68 atoms, 80 k-points): 62 s on 16 vCPUs (Intel Xeon).", "Together these used 24 vCPU-minutes."]}}